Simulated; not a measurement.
{"formula": "C11H7AuIN", "space_group": "P-1", "property": "Mössbauer parameters", "of": {"nucleus": "197Au"}, "method": {"name": "r²SCAN+rVV10", "program": "dft", "known_error": "Those of linear gold(I) were 11 to 38% too small, and those of square-planar gold(III) up to 1.9 mm/s off, most of all where the measured one is near zero."}, "notes": ["Spin–orbit coupling is left out, which can move the gradients at and beside Au and I. In our tests it moved some heavy elements' by next to nothing, and Bi's in Bi₂Se₃ by over half.", "The line was fitted to shifts from −1.47 to +2.45 mm/s, so one outside that range may be further off.", "The remaining notes are on the crystal's structure and ground state.", "In a crystal of molecules, the gap in r²SCAN+rVV10 was typically 35 to 45% narrower than by G₀W₀ in our tests.", "With spin–orbit coupling a gap in r²SCAN+rVV10 is usually too narrow, so it needn't be nearer the real one than the gap without."], "values": {"sites": {"Au": {"isomer_shift_mm_per_s": null, "quadrupole_splitting_mm_per_s": -6.67, "Vzz_1e21_V_per_m2": -62.8, "asymmetry": 0.05, "Vzz_axis": "towards a neighbouring C"}}}, "structure": {"cell": {"a": 4.632, "b": 9.644, "c": 12.173, "alpha": 100.75, "beta": 89.73, "gamma": 98.79}, "sites": [["N", "2i", 0.1102, 0.2763, 0.3951], ["H", "2i", -0.0262, 0.4592, 0.6034], ["H", "2i", 0.0395, 0.3616, 0.9692], ["H", "2i", 0.0942, 0.1076, 0.9529], ["H", "2i", 0.2173, 0.9001, 0.7581], ["H", "2i", 0.3148, 0.5458, 0.1173], ["H", "2i", 0.3233, 0.3889, 0.7279], ["H", "2i", 0.4204, 0.035, 0.0854], ["Au", "2i", 0.4941, 0.1694, 0.5586], ["C", "2i", 0.0817, 0.6845, 0.6749], ["C", "2i", 0.1094, 0.5386, 0.6643], ["C", "2i", 0.1851, 0.3318, 0.0273], ["C", "2i", 0.2165, 0.1869, 0.0179], ["C", "2i", 0.2425, 0.7892, 0.753], ["C", "2i", 0.2598, 0.231, 0.4517], ["C", "2i", 0.3019, 0.5005, 0.734], ["C", "2i", 0.3375, 0.434, 0.1089], ["C", "2i", 0.3983, 0.1462, 0.0905], ["C", "2i", 0.4383, 0.7507, 0.8259], ["C", "2i", 0.469, 0.6039, 0.8165], ["I", "2i", 0.1856, 0.8722, 0.2837]], "relaxed_in": "r²SCAN+rVV10", "starting_structure": "a measured one from the Crystallography Open Database"}, "ground_state": {"method": "r²SCAN+rVV10", "program": "dft", "energy_above_hull_meV_per_atom": 262, "magnetic_order": "none"}, "notes_on_the_results": {"notes": ["The parameters are for atoms at rest. Velocities are for the γ ray of 77.3 keV. The splitting has the sign of eQVzz, for the ground level's tabulated quadrupole moment Q of +547 mb (Stone, IAEA, INDC(NDS)-0833, 2021).", "At Au the isomer shift comes out as +2.86 mm/s.", "By Löwdin's projections in the DFT code, Au's d orbitals hold 9.58 electrons, and dxy + dx²−y² − (dxz + dyz)/2 − dz² is +0.31, with z along the axis of Vzz. These counts move charge from anions to cations, so they compare only between sites with like neighbours, and to about 0.03 electron. A positive imbalance makes Vzz more positive, but uneven p orbitals, which aren't counted, often outweigh it.", "The isomer shift is against a source in Pt, from the density at the nucleus by a straight line that is fitted to the measured shifts of 12 sites. It misses those by nearly a fifth of their range, so the shift isn't given as a value.", "The remaining notes are on the crystal's structure and ground state.", "Its volume ends 6% smaller than in the measured structure from which it began. The calculation leaves out thermal and zero-point expansion."]}, "run_times": {"this_property": ["r²SCAN+rVV10 single point with electric field gradients (42 atoms, 96 k-points): 44 s on 4 vCPUs (Intel Xeon).", "r²SCAN+rVV10 single point (42 atoms, 96 k-points): 22 s on 16 vCPUs (AMD EPYC).", "Together these used 8.8 vCPU-minutes."]}}